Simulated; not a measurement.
{"formula": "RbIn2TiBr6", "space_group": "P-1", "property": "refractive index and optical absorption", "method": {"name": "r²SCAN+U+rVV10 by independent particles, moved to HSE06's gap, without excitons, local fields, phonons or spin–orbit coupling", "program": "dft", "known_error": "We have no test on magnets, and in our tests on 54 other crystals with direct gaps over 1.2 eV, it missed the refractive index measured below the gap by 3% on average."}, "notes": ["In a magnet one shift for all transitions is crude, and those within an ion's own shell, which colour many such crystals, are missing.", "Spin–orbit coupling, which is left out, may change the gap and this spectrum.", "HSE06 can hold up moments and open a false gap in a compound that is really a metal, as many with one d electron or a mixed valence are.", "The onsets share the error of HSE06's gap. In our tests on 44 magnetic insulators of 3d metals, HSE06 missed the measured gap, mostly an edge of absorption, by 0.7 eV on average, and was usually too wide.", "Coordinates of k are in the reciprocal axes of the conventional cell.", "The remaining notes are on the crystal's structure and ground state.", "In our tests on five chlorides and bromides, the gap in r²SCAN with a U was up to 1.5 eV too narrow.", "r²SCAN+U+rVV10 can choose the wrong magnetic order, or give one to a crystal that really has none.", "A U can give moments to a compound with one d electron that really has none, as it does the metal SrVO₃, and VO₂, whose ions really pair.", "With a U, an order of the d orbitals can distort a crystal far more than it really does."], "caution": "Some of these results are doubtful; see the notes after them.", "values": {"refractive_index_at_long_wavelengths": 2.0, "electronic_permittivity": 3.99, "refractive_index_at_589_nm": 2.1, "refractive_index_at_589_nm_by_polarisation": {"at 35° from a": 2.06, "at 5° from c": 2.1, "at 21° from b": 2.14}, "birefringence_at_long_wavelengths": 0.061, "birefringence_at_589_nm": 0.084, "abbe_number": null, "onset_of_direct_absorption_at_1_per_μm_eV": 2.49, "onset_above_band_gap_eV": 0.29, "onset_of_direct_absorption_at_10_per_μm_eV": 3.86, "direct_absorption_at_589_nm_per_μm": 0, "efficiency_of_an_ideal_solar_cell_0.5_μm_thick_by_direct_absorption_percent": 7.9}, "structure": {"cell": {"a": 7.366, "b": 7.392, "c": 7.421, "alpha": 70.27, "beta": 69.88, "gamma": 70.72}, "sites": [["Rb", "1a", 0, 0, 0], ["In", "2i", 0.2642, 0.2836, 0.2567], ["Ti", "1h", 0.5, 0.5, 0.5], ["Br", "2i", 0.178, 0.6695, 0.3745], ["Br", "2i", 0.3237, 0.6233, 0.8236], ["Br", "2i", 0.3789, 0.1818, 0.6675]], "relaxed_in": "r²SCAN+U+rVV10 (U = 1.4 eV on Ti)", "starting_structure": "a calculated one from the Alexandria database"}, "ground_state": {"method": "r²SCAN+U+rVV10", "program": "dft", "energy_above_hull_meV_per_atom": 47, "magnetic_order": "ferromagnetic", "kind_of_order_is_decided_in_this_method": false}, "notes_on_the_results": {"notes": ["Every transition is moved up by 0.85 eV, which makes the least direct gap 2.45 eV, as in HSE06. The band gap in HSE06 is 2.20 eV, and without phonons nothing is absorbed between the two.", "The transition across r²SCAN+U+rVV10's least direct gap, at the zone-boundary point k = (0.5, 0.5, 0.5), is forbidden or nearly so: its Kane energy 2|p|²/m is under 0.01 eV. The first transition at that point whose mean Kane energy is 1 eV or more lies 1.99 eV higher.", "Some polarisation reaches 1 per μm at 2.46 eV, but from 2.77 to 2.98 eV none does, and only at 3.15 eV do they all. The first polarisation lies at 39° from c and the last nearly perpendicular to the bc plane, 79° apart. In between, the strongest absorption falls back to 0.14 per μm, at 2.86 eV.", "Up to 9 eV, the mean ε₂, smoothed by 0.1 eV, has peaks of 0.22 at 2.6 eV, 0.76 at 3.2 eV, 1.6 at 4.0 eV and 6.5 at 5.9 eV.", "The mean index rises by 0.1056 from 656 to 486 nm, for an Abbe number of 10.4, which doesn't count, since the crystal absorbs at or near those wavelengths.", "Sunlight (AM1.5G) offers 10.7 mA/cm² above the band gap of 2.20 eV, of which a film 500 nm thick on a mirror, with no reflection at its front, absorbs 4.6 by direct transitions. With only the radiative loss of a perfect absorber with that gap, a film's efficiency would be 7.9%.", "A weaker band lies below the main absorption, and the onset at 1 per μm may be either's.", "The remaining notes are on the crystal's structure and ground state.", "The crystal's relaxation moved far from the starting structure.", "The crystal's relaxation began in space group R3 with 10 atoms in the primitive cell, and didn't keep that symmetry.", "The magnetic order is undecided, since the lowest states are too close to rank with confidence. The spins lie 7.4 Å or more apart and hardly couple, so they would be paramagnetic at all but the lowest temperatures.", "The gap depends on the order: in r²SCAN+U+rVV10 and on the same k-points, another state, with opposed spins and no net moment, has a gap that is 0.30 eV wider."]}, "run_times": {"this_property": ["HSE06 single point with band energies (10 atoms, 3×3×3 k-mesh, bands at 7 k-points, spin-polarised): 87 s on 16 vCPUs (Intel Xeon).", "r²SCAN+U+rVV10 single point with independent-particle optics (10 atoms, 144 k-points, 36-point k-mesh for the optics, 110 bands, k·p interpolation between the k-points, spin-polarised): 68 s on 16 vCPUs (Intel Xeon).", "r²SCAN+U+rVV10 single point with independent-particle optics (10 atoms, 144 k-points, 1 k-point for the optics, 26 empty bands, spin-polarised): 4.1 min on 16 vCPUs (Intel Xeon).", "Together these used 1.8 vCPU-hours."]}}